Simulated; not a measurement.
{"formula": "Y3MnGa3Ge2", "space_group": "P-62m", "property": "orbital make-up of the electronic states", "method": {"name": "r²SCAN, with Löwdin's projections of the states", "program": "our DFT code", "known_error": "In our tests on 61 crystals, our DFT code and VASP agreed within 0.05 eV on a centre and 1 point on a share nine times in ten, but another choice of orbitals often changes a share by 10 to 60% of itself, and typically moves a centre by 0.1 eV, or by 0.3 for an early metal's d and 0.7 for a metal's p."}, "notes": ["Our DFT code projects the states on free atoms' orbitals, made orthogonal by Löwdin's method, and our own script averages over energy, so counts and shares are approximate.", "A shell's centre is the mean energy of the middle 80% of its filled states, over all its element's atoms, and its marks are the means around their 10% and 90% points. Its count includes its share of the bonds, so a formally empty shell has one too.", "Energies are from the Fermi level, and states are counted down to −12 eV, or −17 for Y 4d, Ga 4s, Ga 4p, Ge 4s and Ge 4p. A shell may have gaps between its marks, so its centre is a mean and needn't be a level. Weight in a distant band can pull a mark far out, and the centre too.", "Densities of states are of both spins, and are converged to about 5%, except beside narrow peaks and in dips. Those at the Fermi level are averaged over about 0.1 eV, so beside a steep edge they take in its tail.", "The rest of the states lies in shells that aren't named, such as most elements' outer s, or in no orbital, as between the atoms. Most metals' empty p shells aren't projected on, so their neighbours' counts and shares take in part of that weight.", "The d shell of Y is wide enough to take in part of the neighbours' states, so its weight in the filled states and at the Fermi level can be too high.", "The remaining notes are on the crystal's structure and ground state.", "r²SCAN can give a metal moments that are too large, or that the real one lacks, and can choose the wrong order."], "structure": {"cell": {"a": 7.027, "c": 4.158}, "sites": [["Y", "3f", 0.4131, 0, 0], ["Mn", "1a", 0, 0, 0], ["Ga", "3g", 0.7645, 0, 0.5], ["Ge", "2d", "1/3", "2/3", 0.5]], "relaxed_in": "r²SCAN", "starting_structure": "a calculated one from the Alexandria database"}, "values": {"filled_shells": {"Y 4d": {"electrons_per_atom": 2.2, "centre_eV": -2.69, "lower_mark_eV": -7.7, "upper_mark_eV": -0.5}, "Mn 3d": {"electrons_per_atom": 5.7, "centre_eV": -2.98, "lower_mark_eV": -4.1, "upper_mark_eV": -1.0}, "Ga 4s": {"electrons_per_atom": 1.1, "centre_eV": -6.82, "lower_mark_eV": -9.9, "upper_mark_eV": -2.6}, "Ga 4p": {"electrons_per_atom": 2.2, "centre_eV": -3.39, "lower_mark_eV": -8.2, "upper_mark_eV": -1.1}, "Ge 4s": {"electrons_per_atom": 1.3, "centre_eV": -8.99, "lower_mark_eV": -10.4, "upper_mark_eV": -4.8}, "Ge 4p": {"electrons_per_atom": 3.0, "centre_eV": -2.95, "lower_mark_eV": -6.3, "upper_mark_eV": -1.2}}, "states_at_the_fermi_level_per_eV_per_atom": 0.43, "mean_states_per_eV_per_atom_in_ranges_from_the_fermi_level": {"−1.5 to 0 eV": 0.38, "−0.3 to 0 eV": 0.35, "0 to 0.3 eV": 0.31, "0 to 1.5 eV": 0.62}, "shares_at_the_fermi_level_percent": {"Y 4d": 45, "Mn 3d": 25, "Ga 4p": 12, "Ge 4p": 9, "Ga 4s": 2, "Ge 4s": 1, "the rest": 6}, "states_at_the_fermi_level_per_eV_per_atom_of_its_element": {"Y 4d": 0.58, "Mn 3d": 0.98, "Ga 4s": 0.032, "Ga 4p": 0.15, "Ge 4s": 0.017, "Ge 4p": 0.17}}, "ground_state": {"method": "r²SCAN", "program": "our DFT code", "energy_above_hull_meV_per_atom": 61, "magnetic_order": "antiferromagnetic"}, "notes_on_the_results": {"notes": ["Within 1.5 eV of the Fermi level the density of states, per eV and atom and averaged over about 0.1 eV, is highest (0.86) at +0.70 eV. Within 1.5 eV of the Fermi level it is lowest (0.20) at +0.30 eV."]}, "run_times": {"this_property": ["Our DFT code, r²SCAN single point with density of states (18 atoms, 180 k-points, 968-point k-mesh for the density of states, spin-polarised): 77 s on 16 vCPUs (AMD EPYC)."]}}